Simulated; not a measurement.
{"formula": "Ba2AlCrTe5", "space_group": "Cmc2_1", "property": "refractive index and optical absorption", "method": {"name": "r²SCAN+rVV10 by independent particles, moved to HSE06's gap, without excitons, local fields, phonons or spin–orbit coupling", "program": "dft", "known_error": "We have no test on magnets, and in our tests on 54 other crystals with direct gaps over 1.2 eV, it missed the refractive index measured below the gap by 3% on average."}, "notes": ["In a magnet one shift for all transitions is crude, and those within an ion's own shell, which colour many such crystals, are missing. If p, d or f levels of Te form a band edge, spin–orbit coupling mixes them, which can brighten a weak or forbidden transition, though not one that parity forbids, and can shrink the spread between polarisations.", "HSE06 can open a false gap in a magnetic chalcogenide, pnictide or intermetallic compound of V, Cr, Fe, Co or Ni that is really a metal, or make a real gap far too wide: in one of our tests three times the measured one.", "The onsets share the error of HSE06's gap. In our tests on 44 magnetic insulators of 3d metals, HSE06 missed the measured gap, mostly an edge of absorption, by 0.7 eV on average, and was usually too wide.", "The remaining notes are on the crystal's structure and ground state.", "Without a U, the gap in r²SCAN+rVV10 of a compound with moments on an open d shell can be several times too narrow.", "With spin–orbit coupling a gap in r²SCAN+rVV10 is usually too narrow, so it needn't be nearer the real one than the gap without.", "r²SCAN+rVV10 can choose the wrong magnetic order, or give one to a crystal that really has none."], "caution": "Some of these results are doubtful; see the notes after them.", "structure": {"cell": {"a": 4.355, "b": 20.108, "c": 13.718}, "sites": [["Ba", "4a", 0, 0.1204, 0], ["Ba", "4a", 0, 0.1308, 0.3752], ["Al", "4a", 0, 0.4325, 0.2508], ["Cr", "4a", 0, 0.2059, 0.6625], ["Te", "4a", 0, 0.0595, 0.6389], ["Te", "4a", 0, 0.2885, 0.0334], ["Te", "4a", 0, 0.3057, 0.3002], ["Te", "4a", 0, 0.3426, 0.6842], ["Te", "4a", 0, 0.4996, 0.4086]], "relaxed_in": "r²SCAN+rVV10", "starting_structure": "a calculated one from the Alexandria database"}, "values": {"refractive_index_at_long_wavelengths": 2.91, "electronic_permittivity": 8.44, "refractive_index_at_589_nm": 2.9, "refractive_index_at_589_nm_by_polarisation": {"along a": 2.81, "along b": 2.9, "along c": 3.0}, "birefringence_at_long_wavelengths": 0.198, "birefringence_at_589_nm": 0.188, "abbe_number": null, "onset_of_direct_absorption_at_1_per_μm_eV": 1.16, "onset_above_band_gap_eV": 0.41, "onset_of_direct_absorption_at_10_per_μm_eV": 1.43, "direct_absorption_at_589_nm_per_μm": 9.1, "efficiency_of_an_ideal_solar_cell_0.5_μm_thick_by_direct_absorption_percent": 17.7}, "ground_state": {"method": "r²SCAN+rVV10", "program": "dft", "energy_above_hull_meV_per_atom": 55, "magnetic_order": "antiferromagnetic", "kind_of_order_is_decided_in_this_method": false}, "notes_on_the_results": {"notes": ["Every transition is moved up by 0.30 eV, which makes the least direct gap 1.12 eV, as in HSE06. The band gap in HSE06 is 0.75 eV, and without phonons nothing is absorbed between the two.", "The transition across r²SCAN+rVV10's least direct gap is weak: its Kane energy 2|p|²/m is 0.30 eV, as a mean over polarisations (0.32 along a, 0.00 along b and 0.59 along c). That is summed over the 2 transitions within about 0.03 eV of the lowest. The first transition at that point whose mean Kane energy is 1 eV or more lies 0.21 eV higher.", "Some polarisation reaches 1 per μm at 1.13 eV, and at 1.35 eV all of them do, a spread of 0.22 eV. By axis, it is first reached at 1.15 eV along a, 1.35 eV along b and 1.13 eV along c.", "Up to 8 eV, the mean ε₂, smoothed by 0.1 eV, has peaks of 4.7 at 1.5 eV and 10 at 5.3 eV.", "Light of 589 nm lies above the direct gap, so the index there is the real part of a complex one, which we haven't tested and which can change fast with the wavelength. The mean index rises by 0.3315 from 656 to 486 nm, for an Abbe number of 5.7, which doesn't count, since the crystal absorbs at or near those wavelengths.", "Sunlight (AM1.5G) offers 57.5 mA/cm² above the band gap of 0.75 eV, of which a film 500 nm thick on a mirror, with no reflection at its front, absorbs 41.4 by direct transitions. With only the radiative loss of a perfect absorber with that gap, a film's efficiency would be 17.7%. With so indirect a gap a real film also absorbs with a phonon's help, as silicon does, and could be far more efficient.", "Spin–orbit coupling, which is left out, narrows the band gap by an estimated 0.18 eV, and may move the onsets by as much. The absorption at 589 nm could then be much stronger.", "The remaining notes are on the crystal's structure and ground state.", "The magnetic order is undecided, since the lowest states are too close to rank with confidence.", "The ground state's band edges weren't searched for again with spin–orbit coupling, so its gap with that may be too wide."]}, "run_times": {"this_property": ["HSE06 single point with band energies, 2 runs (36 atoms, 4 k-points, bands at 8 k-points, spin-polarised): 2.5 to 6.5 min each on 32 vCPUs.", "PBEsol+U single point, 6 runs (36 atoms, 4 k-points, spin-polarised): 29 to 39 s each on 4 vCPUs (AMD EPYC), summing to 3.4 min.", "PBEsol+U search for the lowest filling of the orbitals (36 atoms, 4 k-points, spin-polarised, light settings): 1.9 min on 4 vCPUs (AMD EPYC).", "r²SCAN+rVV10 single point with independent-particle optics (36 atoms, 40 k-points, 499 bands, k·p interpolation between the k-points, spin-polarised): 9.4 min on 16 vCPUs (AMD EPYC).", "r²SCAN+rVV10 single point with independent-particle optics (36 atoms, 40 k-points, 1 k-point for the optics, 119 empty bands, spin-polarised): 4.8 min on 16 vCPUs (AMD EPYC).", "Together these used 9.0 vCPU-hours."]}}